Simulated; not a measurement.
{"formula": "Ba3Mn2TiO9", "space_group": "P6_3/mmc", "property": "magnetic ordering temperature, exchange couplings and magnons", "method": {"name": "r²SCAN+U (U = 1.7 eV on Mn and 1.4 eV on Ti) fit to collinear orders' energies, with a classical Monte Carlo", "program": "The DFT code and UppASD 6.0.2", "known_error": "On oxides and fluorides with a U it was mostly too low, and came within a quarter of the measured ordering temperature for 7 of 9 in our first test but only 1 of 11 in a second, where it gave 0.1 to 2 times the measured one, and it was far too high for a ferromagnetic iodide."}, "notes": ["These values belong to the calculated collinear order, which may well not be the real one, and another order would have others.", "The couplings are from the energies of collinear orders, with the relaxed crystal held. 9 runs were made, in cells of up to 60 atoms. The k-meshes have 16 to 32 points.", "The Curie–Weiss temperature is much rougher than an ordering temperature, and can have the wrong sign where couplings compete.", "A coupling's neighbours are the number of such pairs that an atom of its first site has, on average.", "With the same couplings, quantum spins S would have mean-field and Curie–Weiss temperatures (S + 1)/S times as large as these classical ones.", "With a U the couplings and magnons may still be too strong. Classical spins order too low, which can hide that in the temperature.", "The remaining notes are on the crystal's structure and ground state.", "In our tests on oxides, the gap in r²SCAN with a U missed measured ones by 0.5 eV on average, and was about as often too wide as too narrow.", "r²SCAN+U can choose the wrong magnetic order, or give one to a crystal that really has none."], "caution": "Some of these results are doubtful; see the notes after them.", "values": {"neel_temperature_K": null, "mean_field_temperature_K": null, "curie_weiss_temperature_K": -75, "model_keeps_the_order": null, "magnon_bandwidth_meV": null, "mean_spins_with_what_they_induce_μB": {"Mn": 3.0}, "chief_couplings": [{"pair": "Mn–Mn", "distance_Å": 2.56, "neighbours": 1, "spins": "opposed", "J_meV": -3.6}, {"pair": "Mn–Mn", "distance_Å": 5.42, "neighbours": 3, "spins": "opposed", "J_meV": -3.7}, {"pair": "Mn–Mn", "distance_Å": 5.65, "neighbours": 6, "spins": "parallel", "J_meV": -0.79}]}, "structure": {"cell": {"a": 5.649, "c": 13.778}, "sites": [["Ba", "2b", 0, 0, 0.25], ["Ba", "4f", "1/3", "2/3", 0.0914], ["Mn", "4f", "1/3", "2/3", 0.657], ["Ti", "2a", 0, 0, 0], ["O", "6h", 0.5214, 0.0428, 0.25], ["O", "12k", 0.1676, 0.3352, 0.5815]], "relaxed_in": "r²SCAN+U (U = 1.7 eV on Mn and 1.4 eV on Ti)", "starting_structure": "a guess, made by putting other elements into another crystal's structure, and relaxing or resizing it with learned potentials"}, "ground_state": {"method": "r²SCAN+U", "program": "dft", "energy_above_hull_meV_per_atom": 4, "magnetic_order": "antiferromagnetic"}, "notes_on_the_results": {"notes": ["They are fitted to E = −Σ J e·e over pairs of unit vectors, so a positive J favours parallel spins. There are 4 couplings, out to 6.2 Å, which take in those of longer bonds. Of the couplings, 1 is too small to tell from none, and taken as none. The fit misses the energies by 0.43 meV per spin, where those energies span 15 meV per spin. So large a misfit could hide weak couplings that matter, so the results are rough.", "All of one atom's couplings add up to: Mn +9.97 meV. In such a sum each counts as positive where it favours this order. In the model, parallel spins lie 15 meV per spin above this order, with the structure held.", "Cooled in UppASD, the model ends in a spiral or canted state, 0.17 meV per spin below this order. That gain is 3.3% of the cooled state's energy. In that state the Mn–Mn pairs at 5.42 Å that are opposed in this order have a mean cosine of −0.78, and the Mn–Mn pairs at 5.65 Å that are parallel in this order have a mean cosine of +0.41. The gain is under twice what the fit misses its own energies by, so it doesn't show which state is really lower.", "In a classical Monte Carlo (UppASD) the cooled state orders at 11 K, against 40 K in mean field. Since that state isn't the collinear order that was calculated, neither of its temperatures is given as a value. Many other orders have almost the same energy, and the order in which the simulated sample began may only be frozen in, so the Monte Carlo's figure is an upper bound."]}, "run_times": {"this_property": ["r²SCAN+U single point, 4 runs (30 atoms, 32 k-points, spin-polarised): 26 to 47 s each on 4 vCPUs (AMD EPYC), summing to 2.4 min.", "r²SCAN+U single point, 5 runs (60 atoms, 16 k-points, spin-polarised): 24 to 28 s each on 16 vCPUs (AMD EPYC), summing to 2.2 min.", "UppASD, classical Heisenberg Monte Carlo temperature scan with the model's ground state (4 spins and 20 couplings per cell, supercells of some thousands of spins): 96 s on 16 vCPUs (AMD EPYC).", "Together these used 70 vCPU-minutes."]}}